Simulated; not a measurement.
{"formula": "CaHAt2", "space_group": "P-1", "property": "relaxed structure and formation energy", "method": {"name": "r²SCAN+rVV10", "program": "our DFT code", "known_error": "On layered crystals in our tests, it missed measured formation enthalpies by 0.08 eV per atom and volumes by 1.9% on average."}, "notes": ["DFT took every step of the relaxation. No distortion of lower symmetry was looked for, except any that an order of spins or orbitals brings, so the crystal may be unstable against one.", "The values with spin–orbit coupling rest on a further run, with no atom moved. All the others leave it out. In our tests on six compounds, our DFT code and VASP differed by 0.01 eV per atom on average in the coupling's effect on the formation energy.", "The hull is built from a list of measured and predicted phases of these elements, in the same method. Most of those were relaxed by a learned potential and then loosely by DFT, which in a few left the potential's cell as it was.", "The formation energy leaves out zero-point energy, which matters with so much hydrogen.", "A label such as At1 counts that element's sites, in the structure's order.", "Our list of phases has no other structure of this formula, so none was compared.", "Nearly all the compounds of At from which the hull is built are copies of like elements' compounds, so a missing competing phase is likelier than usual.", "Spin–orbit coupling, left out unless a result names it, is strong in At. In our r²SCAN tests it raised four astatides' formation energies by 0.2 eV per At atom, lowered KAtF₄'s by as much, and narrowed the astatides' gaps by up to 0.9 eV.", "Astatine has no stable isotope, so this crystal is radioactive.", "The gap in r²SCAN+rVV10 is typically 20 to 30% too narrow, by our tests.", "With spin–orbit coupling a gap in r²SCAN+rVV10 is usually too narrow, so it needn't be nearer the real one than the gap without."], "structure": {"cell": {"a": 4.588, "b": 7.972, "c": 9.023, "alpha": 116.78, "beta": 104.64, "gamma": 90.07}, "sites": [["Ca", "2i", 0.2448, 0.2461, 0.4912], ["H", "2i", 0.0584, 0.0296, -0.0033], ["At", "2i", 0.132, 0.4704, 0.2625], ["At", "2i", 0.371, 0.0487, 0.7407]], "relaxed_in": "r²SCAN+rVV10", "before_relaxation": {"source": "a guess, made by putting other elements into another crystal's structure, with its cell estimated from like compounds, by learned potentials and a fit to DFT's volumes", "space_group": "P-1", "cell": {"a": 4.589, "b": 7.942, "c": 10.432, "alpha": 112.28, "beta": 101.78, "gamma": 90.15}, "sites": [["Ca", "2i", 0.2462, 0.2438, 0.4931], ["H", "2i", 0.0215, 0.0463, 0.0017], ["At", "2i", 0.1547, 0.4885, 0.2976], ["At", "2i", 0.3485, 0.0292, 0.7096]]}}, "values": {"formation_energy_eV_per_atom": -1.166, "energy_above_hull_meV_per_atom": 22, "band_gap_eV": 3.84, "gap_is_direct": false, "least_direct_gap_eV": 3.88, "density_g_per_cm3": 5.42, "volume_Å3_per_atom": 35.31, "magnetic_order": "none", "formation_energy_with_spin_orbit_eV_per_atom": -1.053, "band_gap_with_spin_orbit_eV": 2.94, "least_direct_gap_with_spin_orbit_eV": 2.98, "dimensions_of_bonding": 2, "is_polar": false, "nearest_neighbours_Å": {"H–H": 0.74, "H–At": 3.07, "Ca–At": 3.23}, "neighbours": {"Ca": "6 At (4 at 3.23 and 2 at 3.24 Å) [CaAt₆ octahedron, angles 88 to 94°]", "H": "1 H at 0.74 Å", "At1": "1 H at 3.19 Å and 3 Ca (1 at 3.23 and 2 at 3.24 Å)", "At2": "1 H at 3.07 Å and 3 Ca at 3.23 Å"}, "lowest_mixture_of_other_formulas": [{"formula": "CaAt2", "space_group": "P-3m1", "share_of_atoms": 0.75, "formation_energy_eV_per_atom": -1.583, "structure_is_by_analogy": true}, {"formula": "H2", "space_group": "I4/mmm", "share_of_atoms": 0.25, "formation_energy_eV_per_atom": -0.004, "structure_is_from": "the Materials Project"}], "energy_above_that_mixture_meV_per_atom": 22}, "notes_on_the_results": {"notes": ["The strongest bonds, judged by their lengths, form layers and separate H₂ groups, and the shortest contact between those is H–At at 3.07 Å.", "The formation energy is relative to fcc Ca, H₂ molecules and solid At₂ (a calculated form, as the solid has never been made).", "No moments survive from a start with parallel spins.", "The band gap is indirect, from Γ to a point near k = (0.49, 0.5, −0.74). The least direct gap lies at a point near k = (0, 0, 0.07). Here k is in the reciprocal axes of the conventional cell."]}, "run_times": {"relaxation_and_ground_state": ["The learned potential PET-MAD, first guess at the structure, which DFT may not use (8 atoms): 12 s on 4 vCPUs (Intel Xeon).", "Our DFT code, r²SCAN+rVV10 single point, 3 runs (8 atoms): from 27 s (36 k-points) to 77 s (36 k-points, spin-polarised) on 4 vCPUs (Intel Xeon), summing to 2.9 min.", "Our DFT code, r²SCAN+rVV10 relaxation, unconverged, 5 runs (8 atoms): from 3.2 min (45 k-points, 30 steps) to 5.1 min (45 k-points, 40 steps) on 16 vCPUs (Intel Xeon), summing to 21 min.", "Our DFT code, r²SCAN+rVV10 relaxation, 6 runs (8 atoms): from 17 s (45 k-points, 2 steps) to 3.5 min (128 k-points, 30 steps) on 16 vCPUs, summing to 7.6 min.", "Our DFT code, r²SCAN+rVV10 single point with band energies, 2 runs (8 atoms, 45 k-points): 9 s (bands at 37 k-points) and 18 s (bands at 155 k-points) on 16 vCPUs.", "Our DFT code, r²SCAN+rVV10 single point with band energies (8 atoms, 45 k-points, bands at 15 k-points): 32 s on 4 vCPUs (Intel Xeon).", "Our DFT code, r²SCAN+rVV10+SOC single point with band energies, 2 runs (8 atoms, 36 k-points): 41 s (bands at 14 k-points) and 7.9 min (with a search for the band edges over many further k-points) on 16 vCPUs.", "Together these used 10 vCPU-hours."]}}